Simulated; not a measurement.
{"formula": "CdGa4P4S", "space_group": "R3m", "property": "point defect", "of": {"defect": "P on S's site"}, "method": {"name": "DD-RSH-CAM supercell at one k-point, with the atoms held where r²SCAN left them after a search in PBEsol, and corrected for its size", "program": "VASP 6.6.1, with our DFT code for the band gap and the permittivities, and pydefect 0.10.1 for the correction", "known_error": "This sort of defect wasn't checked systematically, but donors' levels deeper than 0.1 eV were 0.4 eV from measured ones on average, and anion vacancies' 0.2 eV."}, "notes": ["Charges from +1 to −1 were calculated, in a supercell of 70 atoms whose images lie 10.3 Å apart. There, at one mean-value k-point, away from Γ, VASP relaxed ten defect structures with PBEsol, and then, with r²SCAN, the best at each charge that the defect held. A relaxation stops, often at its first step in the second functional, once it is predicted to gain under 4 meV more in the first or 8 meV in the second, and that gain is counted. One that runs out of steps may have up to 50 meV left. The size correction (after Kumagai and Oba) uses a static permittivity of 11.1 to 11.2 by axis.", "Only the nearest neighbours are listed, so longer bonds may be left out.", "The remaining notes are on the crystal's structure and ground state.", "The gap in r²SCAN is typically 20 to 30% too narrow, by our tests."], "caution": "Some of these results are doubtful; see the notes after them.", "structure": {"cell": {"a": 3.885, "c": 48.454}, "sites": [["Cd", "3a", 0, 0, 0], ["Ga", "3a", 0, 0, 0.1969], ["Ga", "3a", 0, 0, 0.4007], ["Ga", "3a", 0, 0, 0.5947], ["Ga", "3a", 0, 0, 0.7988], ["P", "3a", 0, 0, 0.0516], ["P", "3a", 0, 0, 0.2459], ["P", "3a", 0, 0, 0.4497], ["P", "3a", 0, 0, 0.8478], ["S", "3a", 0, 0, 0.6421]], "relaxed_in": "r²SCAN", "starting_structure": "a calculated one, made by putting other elements into a structure from the Materials Project or the Crystallography Open Database and relaxing it with the learned potential PET-OMat"}, "values": {"host_band_gap_eV": 2.51, "stable_charges": [0, -1], "transition_levels": [{"charges": "0/-1", "above_valence_band_eV": null, "below_conduction_band_eV": null}]}, "ground_state": {"method": "r²SCAN", "program": "our DFT code", "energy_above_hull_meV_per_atom": 21, "magnetic_order": "none"}, "notes_on_the_results": {"notes": ["VASP then ran DD-RSH-CAM on three of the defect's structures and on the perfect cell, with the atoms held. Those are the states that were stable in r²SCAN or might become so, and the hybrid hasn't tested any other charge. The valence-band top is the perfect cell's highest level, moved by r²SCAN's step from its k-point to the true top, and the gap of 2.5 eV is DD-RSH-CAM's by our DFT code. DD-RSH-CAM's share of exact exchange falls from 100% at short range to 12% at long range, which is the inverse of the crystal's electronic permittivity, and is half way between at 0.4 Å.", "A carrier is widely spread in the hybrid. In so small a cell its exchange with itself and the size correction then make its level too deep, so that isn't settled. In our tests such acceptors came out 0.15 to 0.35 eV deeper than measured.", "As the Fermi level rises through the gap, the defect's charge goes from 0 to −1. (0/−1) isn't settled, and came out 0.41 eV above the valence-band top and 2.10 eV below the conduction-band bottom. No positive state was found to be stable in the gap (though the crossing (+1/0) lies only 0.22 eV inside the valence band).", "Counting from the valence-band top, the study from r²SCAN's energies, in HSE06's gap of 2.4 eV, has (0/−1) shallow, about 0.059 eV from the valence-band top by a hydrogen-like model.", "At a charge of −1, it has 1 Ga at 2.26 Å and 3 Cd at 2.46 Å, where S had 1 Ga at 2.30 Å and 3 Cd at 2.54 Å. At a charge of 0, with one unpaired electron and 35% of the atoms' spin on one P, it has 1 Ga at 2.27 Å and 3 Cd at 2.48 Å, where S had 1 Ga at 2.30 Å and 3 Cd at 2.54 Å.", "At a charge of 0 a carrier has a wide orbital, which in so small a cell gains up to 0.19 eV too much by exchange with itself, so it may be bound that much less."]}, "run_times": {"this_property": ["Our DFT code, r²SCAN DFPT permittivity and Born charges with their ground state (10 atoms, 100 k-points, 675-point k-mesh for the density and further k-points of its own for the field's response): 45 s on 16 vCPUs (AMD EPYC).", "Our DFT code, RPA@r²SCAN dielectric matrix at one q-point with its ground state (10 atoms, 4 k-points, 881 empty bands, 150 eV screening cutoff): 15 s on 16 vCPUs (Intel Xeon).", "Our DFT code, DD-RSH-CAM single point (10 atoms, 49 k-points): 33 s on 16 vCPUs (Intel Xeon).", "Our DFT code, DD-RSH-CAM's screened stand-in single point with band energies (10 atoms, 49 k-points, bands at 1 k-point): 45 s on 16 vCPUs (AMD EPYC).", "Our DFT code, r²SCAN single point (10 atoms, 49 k-points): 6 s on 4 vCPUs (Intel Xeon Platinum 8375C).", "Our DFT code, HSE06 single point with band energies (10 atoms, 49 k-points, bands at 1 k-point): 39 s on 16 vCPUs (AMD EPYC).", "Our DFT code, r²SCAN single point with band energies (10 atoms, 121 k-points, bands at 4 k-points): 23 s on 4 vCPUs (Intel Xeon Platinum 8259CL).", "Our DFT code, r²SCAN DFPT Γ-point phonons, permittivity and Born charges with their ground state (10 atoms, 100 k-points, 675-point k-mesh for the density and further k-points of its own for the field's response): 76 s on 16 vCPUs (Intel Xeon).", "pydefect, finite-size charge corrections, 11 runs: 2 to 3 s each on 4 vCPUs (AMD EPYC), summing to 31 s.", "Its runs, timed or not, include those on the perfect crystal, and the semilocal search for the defect's structures."]}}